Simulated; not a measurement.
{"formula": "ZnGeN2", "space_group": "I-42d", "property": "Seebeck coefficient against doping and temperature", "of": {"carriers": "holes"}, "method": {"name": "Boltzmann equation at a constant relaxation time, on r²SCAN's bands with spin–orbit coupling", "program": "The DFT code and BoltzTraP2 26.3.1", "known_error": "In our only tests with gaps over 1 eV in r²SCAN, on three oxides and TiCoSb, whose gaps reach 2.2 eV, it fell short of all 14 measured coefficients, typically by a third."}, "notes": ["BoltzTraP2 interpolated the bands from 180 k-points that symmetry leaves distinct, and misses further points near the edges by about 1 meV.", "Each mass is that of one parabolic band with as many holes and the same conductivity or Seebeck coefficient.", "The values without an axis are for grains of all orientations side by side.", "While one sign of carrier conducts, the coefficient depends on how the relaxation time changes with energy, and not on its length. The second set of values has scattering in proportion to the density of states, which in doped crystals missed measurements by more, nearly always falling short, and sometimes had the wrong sign.", "Doping only moves the Fermi level in the static crystal's bands, which is crude at 10²¹ per cm³. Phonon drag and polarons are left out, and whether the crystal can be so doped or so heated isn't calculated.", "The remaining notes are on the crystal's structure and ground state.", "The gap in r²SCAN is typically 20 to 30% too narrow, by our tests."], "structure": {"cell": {"a": 4.552, "c": 8.742}, "sites": [["Zn", "4a", 0, 0, 0], ["Ge", "4b", 0, 0, 0.5], ["N", "8d", 0.2823, 0.25, 0.125]], "relaxed_in": "r²SCAN", "starting_structure": "a calculated one from the Alexandria database"}, "values": {"net_doping_per_cm3": [1e+18, 1e+19, 1e+20, 1e+21], "seebeck_coefficient_microvolt_per_K": {"300 K": [527, 338, 190, 89], "600 K": [699, 502, 314, 157], "900 K": [778, 580, 385, 206]}, "seebeck_coefficient_with_scattering_by_density_of_states_microvolt_per_K": {"300 K": [393, 204, 68, 29], "600 K": [547, 351, 172, 64], "900 K": [642, 444, 253, 103]}, "seebeck_coefficient_by_axis_microvolt_per_K": {"a": {"300 K": [558, 366, 203, 88], "600 K": [708, 510, 319, 157], "900 K": [782, 584, 388, 206]}, "c": {"300 K": [491, 303, 170, 91], "600 K": [683, 487, 304, 157], "900 K": [773, 575, 380, 204]}}, "conductivity_over_relaxation_time_1e18_per_ohm_m_s": {"300 K": [0.033, 0.32, 2.8, 24], "600 K": [0.026, 0.26, 2.5, 22], "900 K": [0.022, 0.22, 2.1, 20]}, "conductivity_over_relaxation_time_by_axis_1e18_per_ohm_m_s": {"a": {"300 K": [0.026, 0.26, 2.6, 24], "600 K": [0.024, 0.24, 2.4, 22], "900 K": [0.021, 0.21, 2.1, 19]}, "c": {"300 K": [0.045, 0.43, 3.2, 25], "600 K": [0.029, 0.29, 2.7, 23], "900 K": [0.023, 0.23, 2.3, 21]}}, "fermi_level_below_the_valence_band_top_eV": {"300 K": [-0.08, -0.02, 0.06, 0.18], "600 K": [-0.25, -0.13, -0.01, 0.15], "900 K": [-0.46, -0.28, -0.1, 0.1]}, "conductivity_mass_in_electron_masses": {"300 K": [0.86, 0.88, 0.99, 1.2], "600 K": [1.1, 1.1, 1.1, 1.3], "900 K": [1.3, 1.3, 1.3, 1.4]}, "seebeck_mass_in_electron_masses": {"300 K": [1.3, 1.4, 1.9, 3.2], "600 K": [2.5, 2.5, 2.6, 3.3], "900 K": [3.0, 3.0, 3.1, 3.4]}, "highest_power_factor_over_relaxation_time_1e10_W_per_m_K2_s": {"300 K": 20, "600 K": 55, "900 K": 83}, "doping_at_that_power_factor_per_cm3": {"300 K": 1e+21, "600 K": 1e+21, "900 K": 1e+21}, "seebeck_coefficient_at_that_power_factor_microvolt_per_K": {"300 K": 89, "600 K": 157, "900 K": 206}, "with_a_coefficient_of_at_least_100_microvolt_per_K": {"highest_power_factor_over_relaxation_time_1e10_W_per_m_K2_s": {"300 K": 19}, "doping_at_that_power_factor_per_cm3": {"300 K": 7e+20}, "seebeck_coefficient_at_that_power_factor_microvolt_per_K": {"300 K": 101}}, "gap_of_these_bands_eV": 2.04}, "ground_state": {"method": "r²SCAN", "program": "dft", "energy_above_hull_meV_per_atom": 6, "magnetic_order": "none"}, "notes_on_the_results": {"notes": ["The bands have a gap of 2.04 eV, against a gap of 2.04 eV without spin–orbit coupling.", "Within 0.3 eV of their top, the valence bands have maxima at Γ (one valley) and at Γ (one valley, shared by 2 bands, 0.17 eV lower).", "The highest power factor is sought among the dopings of 10¹⁷ to 10²¹ per cm³ that give the coefficient the carriers' own sign, and leave the Fermi level within 0.5 eV of the gap. At 300, 600 and 900 K it is still rising at one of those limits. At 300 K its coefficient is under 100 μV/K in size, so the carriers' own conduction of heat would leave a poor thermoelectric.", "The remaining notes are on the crystal's structure and ground state.", "The crystal lies 6 meV per atom above another structure of this formula, a measured one (COD 1528213) in space group Pna2_1."]}, "run_times": {"this_property": ["r²SCAN+SOC single point with band energies, 3 runs (8 atoms, 5×5×5 k-mesh): from 9 s (bands at 50 k-points) to 9 s (bands at 65 k-points) on 16 vCPUs (AMD EPYC), summing to 27 s.", "r²SCAN+SOC single point with band energies (8 atoms, 5×5×5 k-mesh, bands at 3 k-points): 8 s on 4 vCPUs (AMD EPYC).", "BoltzTraP2, band interpolation and Boltzmann transport (8 atoms, 10 bands, 180 irreducible k-points): 17 s on 4 vCPUs (Intel Xeon).", "BoltzTraP2, band interpolation and search for valleys (8 atoms, 10 bands, 180 irreducible k-points): 20 s on 4 vCPUs (Intel Xeon).", "Together these used 10 vCPU-minutes."]}}